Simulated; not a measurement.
{"formula": "Na2CaOsCl8", "space_group": "P2/m", "property": "band gap", "method": {"name": "HSE06, without phonons or spin–orbit coupling", "program": "dft", "known_error": "In our one test on a magnet of a 4d or 5d metal HSE06's gap was about 2 eV wider than the measured one, and in 44 magnetic insulators of 3d metals it missed by 0.7 eV on average."}, "notes": ["Whether the gap is direct is judged in the zone of the magnetic cell, which is twice as large as the crystal's primitive cell and folds its bands.", "Spin–orbit coupling, which is left out, may change this gap.", "The remaining notes are on the crystal's structure and ground state.", "The magnetic orders were compared without spin–orbit coupling, which is strong on Os, and can change which is lowest.", "r²SCAN+rVV10 can choose the wrong magnetic order, or give one to a crystal that really has none."], "caution": "The crystal's structure or ground state is in some doubt; see the notes after the results.", "values": {"band_gap_eV": 1.88, "gap_type": "direct", "least_direct_gap_eV": 1.88, "band_gap_with_spin_orbit_eV": null}, "structure": {"cell": {"a": 6.023, "b": 7.914, "c": 6.277, "beta": 90.96}, "sites": [["Na", "2i", 0, 0.2489, 0], ["Ca", "1g", 0.5, 0, 0.5], ["Os", "1h", 0.5, 0.5, 0.5], ["Cl", "2m", 0.2359, 0, 0.1672], ["Cl", "2n", 0.2836, 0.5, 0.1927], ["Cl", "4o", 0.2729, 0.2879, 0.6451]], "relaxed_in": "r²SCAN+rVV10", "starting_structure": "a calculated one from the Alexandria database"}, "ground_state": {"method": "r²SCAN+rVV10", "program": "dft", "energy_above_hull_meV_per_atom": 62, "band_gap_eV": 0.72, "band_gap_with_spin_orbit_eV": 0.55, "magnetic_order": "antiferromagnetic"}, "notes_on_the_results": {"notes": ["HSE06 with spin–orbit coupling isn't set up here for magnets. The change that the coupling makes in r²SCAN+rVV10 would leave a gap of 1.71 eV, but what it does to this partly filled shell there needn't hold in HSE06.", "The remaining notes are on the crystal's structure and ground state.", "By the formula's charges, its Os has four 5d electrons, and in an octahedron spin–orbit coupling usually leaves such an ion with no moment (J = 0). So the real crystal may well have no moments on Os, and no order of them. In our tests K₂OsBr₆ and Ba₂YIrO₆ kept their moments even with the coupling, though both are really non-magnetic (Warzanowski et al., doi:10.1103/PhysRevB.108.125120, 2023; and Hammerath et al., arXiv:1707.06027, 2017)."]}, "run_times": {"this_property": ["HSE06 single point with band energies (24 atoms, 16 k-points, bands at 3 k-points, spin-polarised): 62 s on 32 vCPUs (Intel Xeon)."]}}